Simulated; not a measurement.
{"formula": "Ba2HfNbN4", "space_group": "P4mm", "property": "Bader charges", "method": {"name": "r²SCAN, with Bader's analysis of the density", "program": "our DFT code", "known_error": "In our tests on over 100 crystals, our DFT code's and VASP's mean charges of an element differed by 0.01 e in the median, and by about 0.3 e at most, in perchlorates, where our DFT code's match a calculation with all the electrons."}, "notes": ["Sites are numbered by element in the order of the structure's list, and are given only where an element's atoms differ by 0.05 e or more.", "A Bader charge is not an oxidation state: in a salt it's usually smaller, and in an alloy it also counts how the atoms share the space.", "Our own script averages the atoms' charges, and gives any maximum of the density on a bond between two like atoms of a non-metal or metalloid to those atoms.", "Electrons between the atoms, as in an electride, count as an atom's unless the density has a maximum there.", "The values leave out spin–orbit coupling."], "values": {"mean_charges_e": {"Ba": 1.32, "Hf": 2.22, "Nb": 2.13, "N": -1.75}, "charges_of_unlike_sites_e": {"N1": -1.81, "N2": -1.61, "N3": -1.78}, "mean_basin_volumes_Å3": {"Ba": 25.7, "Hf": 11.7, "Nb": 11.5, "N": 16.3}}, "structure": {"cell": {"a": 4.114, "c": 8.26}, "sites": [["Ba", "1a", 0, 0, 0], ["Ba", "1b", 0.5, 0.5, 0.3071], ["Hf", "1a", 0, 0, 0.5763], ["Nb", "1b", 0.5, 0.5, 0.7397], ["N", "1a", 0, 0, 0.3367], ["N", "1b", 0.5, 0.5, 0.9638], ["N", "2c", 0.5, 0, 0.6642]], "relaxed_in": "r²SCAN", "starting_structure": "a calculated one from the Open Quantum Materials Database"}, "ground_state": {"method": "r²SCAN", "program": "our DFT code", "energy_above_hull_meV_per_atom": 72, "magnetic_order": "none"}, "run_times": {"this_property": ["Our DFT code, r²SCAN single point with Bader charges (8 atoms, 576 k-points): 20 s on 4 vCPUs (AMD EPYC)."]}}